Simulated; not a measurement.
{"formula": "Ba2PtAu3Ga4", "space_group": "P-4m2", "property": "plasma frequency and Fermi velocity", "method": {"name": "r²SCAN", "program": "The DFT code and BoltzTraP2 26.3.1", "known_error": "In our tests on 28 metals, its plasma frequencies missed the measured ones by 13% in the median and were mostly too high, most of all in the magnets Fe and FeSn, at 1.7 and 2.6 times the measured."}, "notes": ["BoltzTraP2 interpolated the bands from 228 irreducible k-points. The sums over the Fermi surface are at 300 K, without spin–orbit coupling. The plasma frequency is Drude's, unscreened. All electrons are taken to have one mean free path λ, which isn't calculated. Correlations that make electrons heavier are left out."], "values": {"plasma_frequency_eV": 4.46, "rms_fermi_velocity_1e5_m_per_s": 5.93, "resistivity_times_mean_free_path_1e-16_ohm_m2": 15.7, "lowest_plasma_frequency_eV": 3.23, "highest_plasma_frequency_eV": 4.96, "resistivity_times_mean_free_path_along_best_axis_1e-16_ohm_m2": 12.5, "resistivity_times_mean_free_path_along_worst_axis_1e-16_ohm_m2": 32.0}, "structure": {"cell": {"a": 4.621, "c": 10.47}, "sites": [["Ba", "2g", 0, 0.5, 0.2482], ["Pt", "1a", 0, 0, 0], ["Au", "1b", 0.5, 0.5, 0], ["Au", "2g", 0, 0.5, 0.6278], ["Ga", "1c", 0.5, 0.5, 0.5], ["Ga", "1d", 0, 0, 0.5], ["Ga", "2g", 0, 0.5, 0.8866]], "relaxed_in": "r²SCAN", "starting_structure": "a calculated one from the Alexandria database"}, "ground_state": {"method": "r²SCAN", "program": "dft", "energy_above_hull_meV_per_atom": 23, "magnetic_order": "none"}, "notes_on_the_results": {"notes": ["The plasma frequency is 4.96 eV in the ab plane and 3.23 along c, with a root mean square of 4.46. On their own k-mesh, these sums have 0.48 states per eV and atom at the Fermi level.", "The resistivity times λ is 12.5 × 10⁻¹⁶ Ω m² in the ab plane and 32.0 along c, with a harmonic mean of 15.7."]}, "run_times": {"this_property": ["r²SCAN single point with band energies (10 atoms, 196 k-points, bands at 40 k-points): 29 s on 4 vCPUs (AMD EPYC).", "r²SCAN single point with band energies, 4 runs (10 atoms, 196 k-points): from 17 s (bands at 228 k-points) to 41 s (bands at 320 k-points) on 16 vCPUs (AMD EPYC), summing to 1.9 min.", "BoltzTraP2, band interpolation and Boltzmann transport, 3 runs (10 atoms): from 5 s (7 bands, 40 irreducible k-points) to 6 s (8 bands, 228 irreducible k-points) on 4 vCPUs (AMD EPYC), summing to 17 s.", "Together these used 34 vCPU-minutes."]}}